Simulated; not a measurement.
{"formula": "CuNiFeF6", "space_group": "P4_2nm", "property": "electric field gradients and quadrupole couplings", "method": {"name": "r²SCAN+U (U = 2.4 eV on Ni and 2.5 eV on Fe)", "program": "our DFT code", "known_error": "In our tests on 74 crystals, none a known magnet or with a U, 83 quadrupole couplings lay typically 10% from the measured ones, but small ones can be far off, and in four salts with nearly degenerate d orbitals Fe's Mössbauer splittings were mostly 1.6 to 3 times too large."}, "notes": ["The gradients are for atoms at rest. Vzz is the tensor's principal value of largest size. A coupling is the size of eQVzz/h, for the isotope's tabulated quadrupole moment Q (Stone, IAEA, INDC(NDS)-0833, 2021). A site's number counts its element's sites in the structure's order.", "The gradient at Ni is less sure than the known error says. In our repeats of gradients over 0.3 × 10²¹ V/m² that passed our other checks, our DFT code's and VASP's sizes differed by over a quarter at 17 of 48 sites of Ni and 12 of 44 of Ir, against 4% of all others.", "The gradients are those of the magnetic state, whose order, uneven filling of the orbitals or slight distortion can give a site a gradient or an asymmetry that the structure's symmetry forbids. Where it makes a site's atoms differ, the largest is given. An NQR line leaves out the hyperfine field of that order, which would split it.", "The remaining notes are on the crystal's structure and ground state.", "r²SCAN+U can choose the wrong magnetic order, or give one to a crystal that really has none."], "caution": "Some of these results are doubtful; see the notes after them.", "values": {"sites": {"Cu": {"Vzz_1e21_V_per_m2": 23.6, "asymmetry": 0.22, "Vzz_axis": "at right angles to c (towards a neighbouring F)", "isotope": "63Cu", "quadrupole_coupling_size_MHz": 125, "highest_NQR_line_MHz": 63.3}, "Ni": {"Vzz_1e21_V_per_m2": -4.05, "asymmetry": 0.05, "isotope": "61Ni", "quadrupole_coupling_size_MHz": 15.9, "highest_NQR_line_MHz": 7.94}, "Fe": {"Vzz_1e21_V_per_m2": 13.9, "asymmetry": 0.09}, "F1": {"Vzz_1e21_V_per_m2": -9.08, "asymmetry": 0.9}, "F2": {"Vzz_1e21_V_per_m2": -7.79, "asymmetry": 0.51}, "F3": {"Vzz_1e21_V_per_m2": -8.16, "asymmetry": 0.62}}}, "structure": {"cell": {"a": 4.628, "c": 9.636}, "sites": [["Cu", "2a", 0, 0, 0], ["Ni", "2a", 0, 0, 0.3343], ["Fe", "2a", 0, 0, 0.6677], ["F", "4c", 0.2028, 0.2028, 0.497], ["F", "4c", 0.1978, 0.1978, 0.1735], ["F", "4c", 0.2007, 0.2007, 0.8323]], "relaxed_in": "r²SCAN+U (U = 2.4 eV on Ni and 2.5 eV on Fe)", "starting_structure": "a calculated one from the Alexandria database"}, "ground_state": {"method": "r²SCAN+U", "program": "our DFT code", "energy_above_hull_meV_per_atom": 29, "magnetic_order": "ferrimagnetic"}, "notes_on_the_results": {"notes": ["By Löwdin's projections, Cu's d orbitals hold 9.28 electrons, and dxy + dx²−y² − (dxz + dyz)/2 − dz² is +0.67, with z along the axis of Vzz. These counts move charge from anions to cations, so they compare only between sites with like neighbours, and to about 0.03 electron. A positive imbalance makes Vzz more positive, but uneven p orbitals, which aren't counted, often outweigh it.", "Where the asymmetry is near 1, Vzz's sign and axis say little.", "The remaining notes are on the crystal's structure and ground state.", "The electrons with a U may settle in several states, and this is the lowest that a search found in this cell.", "The crystal has moments on Cu, which has no U, and in our tests on such compounds so narrow a gap in r²SCAN+U was typically a seventh of HSE06's."]}, "run_times": {"this_property": ["Our DFT code, r²SCAN+U single point with electric field gradients (18 atoms, 200 k-points, spin-polarised): 2.1 min on 4 vCPUs (AMD EPYC).", "Our DFT code, r²SCAN+U single point (18 atoms, 200 k-points, spin-polarised): 2.3 min on 4 vCPUs (AMD EPYC).", "Together these used 18 vCPU-minutes."]}}